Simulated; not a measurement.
{"formula": "NdSeCl", "space_group": "Pnma", "property": "refractive index and optical absorption", "method": {"name": "r²SCAN+rVV10 by independent particles, moved to HSE06's gap, without excitons, local fields, phonons or spin–orbit coupling", "program": "our DFT code", "known_error": "We have no test with 4f electrons held in the core, and in our tests on 54 other crystals with direct gaps over 1.2 eV, it missed the refractive index measured below the gap by 3% on average."}, "notes": ["The 4f electrons of Nd are held in the core, so every transition from or to them is missing, and the real crystal can absorb light below these onsets.", "The onsets share the error of HSE06's gap. In our tests on six semiconductors with 4f electrons in the core, HSE06's gap was narrower than the measured one, mostly an edge of absorption, by 0.35 eV on average and by up to 0.6.", "Coordinates of k are in the reciprocal axes of the conventional cell.", "The remaining notes are on the crystal's structure and ground state.", "Nd is calculated as trivalent, with its 4f electrons held in the core, so their moment and levels are left out. Its PAW file is pslibrary's, regenerated with an added f projector that was set by agreement with VASP.", "The gap in r²SCAN+rVV10 is usually too narrow, but the 4f levels that are left out, above all Pr's and Tb's, can really lie inside a wide gap, and make the real one narrower still."], "values": {"refractive_index_at_long_wavelengths": 2.27, "electronic_permittivity": 5.17, "refractive_index_at_589_nm": 2.4, "refractive_index_at_589_nm_by_polarisation": {"along a": 2.28, "along b": 2.37, "along c": 2.54}, "birefringence_at_long_wavelengths": 0.187, "birefringence_at_589_nm": 0.259, "abbe_number": 13, "onset_of_direct_absorption_at_1_per_μm_eV": 3.19, "onset_above_band_gap_eV": 0.17, "onset_of_direct_absorption_at_10_per_μm_eV": 3.6, "direct_absorption_at_589_nm_per_μm": 0, "efficiency_of_an_ideal_solar_cell_0.5_μm_thick_by_direct_absorption_percent": 2.6}, "structure": {"cell": {"a": 13.806, "b": 4.393, "c": 5.655}, "sites": [["Nd", "4c", 0.1495, 0.25, 0.0413], ["Se", "4c", 0.2106, 0.25, 0.5432], ["Cl", "4c", 0.4693, 0.25, 0.7178]], "relaxed_in": "r²SCAN+rVV10", "starting_structure": "a calculated one from the Open Quantum Materials Database"}, "ground_state": {"method": "r²SCAN+rVV10", "program": "our DFT code", "energy_above_hull_meV_per_atom": 35, "magnetic_order_without_4f_moments": "none"}, "notes_on_the_results": {"notes": ["Every transition is moved up by 0.52 eV, which makes the least direct gap 3.19 eV, as in HSE06. The band gap in HSE06 is 3.02 eV, and without phonons nothing is absorbed between the two.", "The transition across r²SCAN+rVV10's least direct gap, at a point near k = (0, 0.06, 0), is allowed: its Kane energy 2|p|²/m is 1.10 eV, as a mean over polarisations (0.00 along a, 3.3 along b and 0.02 along c). That is summed over the 2 transitions within about 0.03 eV of the lowest.", "Some polarisation reaches 1 per μm at 3.19 eV, and at 3.81 eV all of them do, a spread of 0.62 eV. By axis, it is first reached at 3.81 eV along a, 3.19 eV along b and 3.27 eV along c.", "Up to 10 eV, the mean ε₂, smoothed by 0.1 eV, has peaks of 5.5 at 4.3 eV and 9.2 at 7.4 eV.", "Sunlight (AM1.5G) offers 1.8 mA/cm² above the band gap of 3.02 eV, of which a film 500 nm thick on a mirror, with no reflection at its front, absorbs 1.0 by direct transitions. With only the radiative loss of a perfect absorber with that gap, a film's efficiency would be 2.6%.", "The remaining notes are on the crystal's structure and ground state.", "The crystal lies 35 meV per atom above another structure of this formula, one built by analogy with a form of LaSeCl, in space group Pnma too but with its atoms arranged differently."]}, "run_times": {"this_property": ["Our DFT code, HSE06 single point with band energies (12 atoms, 24 k-points, bands at 5 k-points): 4.1 min on 16 vCPUs (Intel Xeon).", "Our DFT code, r²SCAN+rVV10 single point with independent-particle optics (12 atoms, 60 k-points, 30-point k-mesh for the optics, 149 bands, k·p interpolation between the k-points): 2.0 min on 4 vCPUs (Intel Xeon).", "Our DFT code, r²SCAN+rVV10 single point with independent-particle optics (12 atoms, 60 k-points, 1 k-point for the optics, 47 empty bands): 76 s on 4 vCPUs (Intel Xeon).", "Together these used 78 vCPU-minutes."]}}